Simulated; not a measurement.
{"material": "amorphous Ti₀.₉Zn₀.₁O₁.₃₈N₀.₃₅ on GaN", "family": "amorphous insulators on GaN and silicon carbide", "design": {"channel": "GaN", "host": "Ti", "guest": "Zn", "share": 0.1, "nitrogen": 0.2}, "what": "one periodic stack of amorphous Ti₀.₉Zn₀.₁O₁.₃₈N₀.₃₅ and GaN(0001), with two interfaces", "formula": "Ga120Ti38Zn4H18N136O65", "method": "Quenched from the melt with the learned potential PET-MAD, and partly relaxed in r²SCAN with the channel's inner planes held. The barriers use this stack's line-up, HSE06 edges for the channel, and dielectric-dependent PBE0 edges for the vibrating glass. The channel is two mirrored halves, whose backs are capped with hydrogen and face each other across a gap.", "check_against_measurements": {"summary": "Barriers for holes were compared with 18 photoemission values from three groups, mostly of simple oxides on GaN. A change of insulator within one group's values was 0.63 eV off, against 1.03 eV for predicting no change, but among the metal oxides alone it was hardly better than predicting no change. Barriers for electrons failed the same check (1.6 eV off, no better than no change), and oxynitrides, the interface's own dipole and the other properties are unchecked.", "properties": {"barrier for holes": {"bar": "missed, with an error in a change of 0.63 eV, where 0.5 was allowed and predicting no change gives 1.03", "least_change_taken_as_resolved": "0.65 eV"}}, "failed": {"barrier for electrons": "an error in a change of 1.63 eV, against a bar of 0.50 and 1.60 for predicting no change"}}, "known_limit": "Against 12 measured cases on GaN and SiC, ten of this method's conduction edges were within about 0.8 eV, as often high as low. MgO's was about 3 eV too low, and that of an oxide of Al and Ti 1.5 eV too high. So a change in the barrier for electrons between insulators was no better than predicting none.", "caveats": ["By our own rule, a cell is partly crystallised if its cations' strongest Bragg peak is over half a perfect crystal's. Glassy ones have 0.15 to 0.4 of it, and some lie between.", "The hybrid's gaps of these glasses can miss those of real films by about 2 eV either way. Silica's is 9.9 eV against a measured 8.9 (Afanas'ev and Stesmans, 2000), and MgO's barriers on GaN are 2.3 eV for holes and 0.1 for electrons, against a measured 1.2 and 2.8 (Supardan and colleagues, 2019)."], "against_photoemission": "This very pair wasn't compared. In the check's TiO₂ on GaN, the insulator's conduction edge over the channel's valence edge is 0.53 eV above one group's measured value, and the barrier for holes is 0.34 eV above one group's measured value. Nitrogen moves the valence edge, and this design may miss by another amount.", "quench_ps": 13.8, "partly_crystallised": false, "strongest_bragg_peak_of_the_cations": 0.316, "barriers_ev": {"electrons": 0.4, "holes": -0.137}, "r2scan_gap_at_one_k_point_ev": 1.264, "largest_force_left_ev_angstrom": 0.137, "structure_from_learned_potential": {"lattice_angstrom": [[9.567, 5.524, 0.0], [-9.567, 5.524, 0.0], [0.0, 0.0, 46.176]], "sites_fractional": [["Ga", 0.9974, 0.4995, 0.6], ["Ga", 0.1615, 0.833, 0.6091], ["Ga", 0.9972, 0.003, 0.6079], ["Ga", 0.1635, 0.3359, 0.6098], ["Ga", 0.3342, 0.6662, 0.6059], ["Ga", 0.3267, 0.1633, 0.6063], ["Ga", 0.5042, 0.498, 0.6083], ["Ga", 0.6683, 0.8341, 0.6058], ["Ga", 0.4964, 0.9971, 0.6039], ["Ga", 0.662, 0.3322, 0.6074], ["Ga", 0.8335, 0.671, 0.6092], ["Ga", 0.8328, 0.1647, 0.6051], ["N", 0.165, 0.6672, 0.5933], ["N", 0.3283, 0.9957, 0.5929], ["N", 0.1622, 0.1718, 0.5936], ["N", 0.3345, 0.4973, 0.5952], ["N", 0.4998, 0.8314, 0.5927], ["N", 0.4964, 0.3284, 0.5934], ["N", 0.6668, 0.6654, 0.5934], ["N", 0.8328, 0.0012, 0.592], ["N", 0.6655, 0.1669, 0.5932], ["N", 0.8297, 0.5002, 0.5941], ["N", 0.9986, 0.8351, 0.5939], ["N", 0.9986, 0.3334, 0.5927], ["Ga", 0.1681, 0.669, 0.5505], ["Ga", 0.3319, 0.9994, 0.5509], ["Ga", 0.1655, 0.1674, 0.5516], ["Ga", 0.3336, 0.4985, 0.552], ["Ga", 0.5007, 0.833, 0.5506], ["Ga", 0.4991, 0.3325, 0.5513], ["Ga", 0.6668, 0.6662, 0.5514], ["Ga", 0.8338, 0.9997, 0.5505], ["Ga", 0.6668, 0.1671, 0.5509], ["Ga", 0.831, 0.5004, 0.5508], ["Ga", 0.9999, 0.8337, 0.5518], ["Ga", 0.0006, 0.3319, 0.5502], ["N", 0.0, 0.5, 0.5375], ["N", 0.1667, 0.8333, 0.5375], ["N", 0.0, 0.0, 0.5375], ["N", 0.1667, 0.3333, 0.5375], ["N", 0.3333, 0.6667, 0.5375], ["N", 0.3333, 0.1667, 0.5375], ["N", 0.5, 0.5, 0.5375], ["N", 0.6667, 0.8333, 0.5375], ["N", 0.5, 0.0, 0.5375], ["N", 0.6667, 0.3333, 0.5375], ["N", 0.8333, 0.6667, 0.5375], ["N", 0.8333, 0.1667, 0.5375], ["Ga", 0.0, 0.5, 0.4951], ["Ga", 0.1667, 0.8333, 0.4951], ["Ga", 0.0, 0.0, 0.4951], ["Ga", 0.1667, 0.3333, 0.4951], ["Ga", 0.3333, 0.6667, 0.4951], ["Ga", 0.3333, 0.1667, 0.4951], ["Ga", 0.5, 0.5, 0.4951], ["Ga", 0.6667, 0.8333, 0.4951], ["Ga", 0.5, 0.0, 0.4951], ["Ga", 0.6667, 0.3333, 0.4951], ["Ga", 0.8333, 0.6667, 0.4951], ["Ga", 0.8333, 0.1667, 0.4951], ["N", 0.1667, 0.6667, 0.4813], ["N", 0.3333, 1.0, 0.4813], ["N", 0.1667, 0.1667, 0.4813], ["N", 0.3333, 0.5, 0.4813], ["N", 0.5, 0.8333, 0.4813], ["N", 0.5, 0.3333, 0.4813], ["N", 0.6667, 0.6667, 0.4813], ["N", 0.8333, 1.0, 0.4813], ["N", 0.6667, 0.1667, 0.4813], ["N", 0.8333, 0.5, 0.4813], ["N", 0.0, 0.8333, 0.4813], ["N", 1.0, 0.3333, 0.4813], ["Ga", 0.1667, 0.6667, 0.4389], ["Ga", 0.3333, 1.0, 0.4389], ["Ga", 0.1667, 0.1667, 0.4389], ["Ga", 0.3333, 0.5, 0.4389], ["Ga", 0.5, 0.8333, 0.4389], ["Ga", 0.5, 0.3333, 0.4389], ["Ga", 0.6667, 0.6667, 0.4389], ["Ga", 0.8333, 1.0, 0.4389], ["Ga", 0.6667, 0.1667, 0.4389], ["Ga", 0.8333, 0.5, 0.4389], ["Ga", 0.0, 0.8333, 0.4389], ["Ga", 1.0, 0.3333, 0.4389], ["N", 0.0, 0.5, 0.425], ["N", 0.1667, 0.8333, 0.425], ["N", 0.0, 0.0, 0.425], ["N", 0.1667, 0.3333, 0.425], ["N", 0.3333, 0.6667, 0.425], ["N", 0.3333, 0.1667, 0.425], ["N", 0.5, 0.5, 0.425], ["N", 0.6667, 0.8333, 0.425], ["N", 0.5, 0.0, 0.425], ["N", 0.6667, 0.3333, 0.425], ["N", 0.8333, 0.6667, 0.425], ["N", 0.8333, 0.1667, 0.425], ["Ga", 0.0, 0.5, 0.3826], ["Ga", 0.1667, 0.8333, 0.3826], ["Ga", 0.0, 0.0, 0.3826], ["Ga", 0.1667, 0.3333, 0.3826], ["Ga", 0.3333, 0.6667, 0.3826], ["Ga", 0.3333, 0.1667, 0.3826], ["Ga", 0.5, 0.5, 0.3826], ["Ga", 0.6667, 0.8333, 0.3826], ["Ga", 0.5, 0.0, 0.3826], ["Ga", 0.6667, 0.3333, 0.3826], ["Ga", 0.8333, 0.6667, 0.3826], ["Ga", 0.8333, 0.1667, 0.3826], ["N", 0.1667, 0.6667, 0.3688], ["N", 0.3333, 1.0, 0.3688], ["N", 0.1667, 0.1667, 0.3688], ["N", 0.3333, 0.5, 0.3688], ["N", 0.5, 0.8333, 0.3688], ["N", 0.5, 0.3333, 0.3688], ["N", 0.6667, 0.6667, 0.3688], ["N", 0.8333, 1.0, 0.3688], ["N", 0.6667, 0.1667, 0.3688], ["N", 0.8333, 0.5, 0.3688], ["N", 0.0, 0.8333, 0.3688], ["N", 1.0, 0.3333, 0.3688], ["H", 0.3333, 1.0, 0.3467], ["H", 0.1667, 0.1667, 0.3467], ["H", 0.3333, 0.5, 0.3467], ["H", 0.5, 0.8333, 0.3467], ["H", 0.6667, 0.6667, 0.3467], ["H", 0.6667, 0.1667, 0.3467], ["H", 0.8333, 0.5, 0.3467], ["H", 0.0, 0.8333, 0.3467], ["H", 1.0, 0.3333, 0.3467], ["Ga", 0.9967, 0.5039, 0.0013], ["Ga", 0.1699, 0.8388, 0.9977], ["Ga", 0.9988, 0.0053, 0.0009], ["Ga", 0.1653, 0.3354, 0.0007], ["Ga", 0.3274, 0.6638, 0.9954], ["Ga", 0.3309, 0.1698, 0.0001], ["Ga", 0.4982, 0.5042, 0.0001], ["Ga", 0.6646, 0.8377, 0.0003], ["Ga", 0.5008, 0.0037, 0.0002], ["Ga", 0.6663, 0.3413, 0.9983], ["Ga", 0.8309, 0.6748, 0.9992], ["Ga", 0.8337, 0.1734, 0.0029], ["N", 0.1657, 0.6718, 0.0127], ["N", 0.334, 0.0033, 0.0134], ["N", 0.1642, 0.1695, 0.0145], ["N", 0.3324, 0.5036, 0.0133], ["N", 0.4945, 0.8316, 0.0127], ["N", 0.4984, 0.336, 0.0131], ["N", 0.6648, 0.672, 0.0141], ["N", 0.8323, 0.0037, 0.0145], ["N", 0.6641, 0.174, 0.0139], ["N", 0.8311, 0.5075, 0.0134], ["N", 0.0018, 0.8373, 0.0126], ["N", 1.0, 0.3387, 0.0151], ["Ga", 0.1677, 0.6681, 0.0553], ["Ga", 0.3331, 1.0, 0.0558], ["Ga", 0.1665, 0.1672, 0.0565], ["Ga", 0.3335, 0.5014, 0.0557], ["Ga", 0.4984, 0.832, 0.0554], ["Ga", 0.5001, 0.3336, 0.0557], ["Ga", 0.6666, 0.6674, 0.0562], ["Ga", 0.8332, 0.9999, 0.0567], ["Ga", 0.6656, 0.1678, 0.0562], ["Ga", 0.8328, 0.5009, 0.0559], ["Ga", 0.0008, 0.8333, 0.0556], ["Ga", 0.0006, 0.3343, 0.0569], ["N", 0.0, 0.5, 0.0701], ["N", 0.1667, 0.8333, 0.0701], ["N", 0.0, 0.0, 0.0701], ["N", 0.1667, 0.3333, 0.0701], ["N", 0.3333, 0.6667, 0.0701], ["N", 0.3333, 0.1667, 0.0701], ["N", 0.5, 0.5, 0.0701], ["N", 0.6667, 0.8333, 0.0701], ["N", 0.5, 0.0, 0.0701], ["N", 0.6667, 0.3333, 0.0701], ["N", 0.8333, 0.6667, 0.0701], ["N", 0.8333, 0.1667, 0.0701], ["Ga", 0.0, 0.5, 0.1125], ["Ga", 0.1667, 0.8333, 0.1125], ["Ga", 0.0, 0.0, 0.1125], ["Ga", 0.1667, 0.3333, 0.1125], ["Ga", 0.3333, 0.6667, 0.1125], ["Ga", 0.3333, 0.1667, 0.1125], ["Ga", 0.5, 0.5, 0.1125], ["Ga", 0.6667, 0.8333, 0.1125], ["Ga", 0.5, 0.0, 0.1125], ["Ga", 0.6667, 0.3333, 0.1125], ["Ga", 0.8333, 0.6667, 0.1125], ["Ga", 0.8333, 0.1667, 0.1125], ["N", 0.1667, 0.6667, 0.1264], ["N", 0.3333, 1.0, 0.1264], ["N", 0.1667, 0.1667, 0.1264], ["N", 0.3333, 0.5, 0.1264], ["N", 0.5, 0.8333, 0.1264], ["N", 0.5, 0.3333, 0.1264], ["N", 0.6667, 0.6667, 0.1264], ["N", 0.8333, 1.0, 0.1264], ["N", 0.6667, 0.1667, 0.1264], ["N", 0.8333, 0.5, 0.1264], ["N", 0.0, 0.8333, 0.1264], ["N", 1.0, 0.3333, 0.1264], ["Ga", 0.1667, 0.6667, 0.1687], ["Ga", 0.3333, 1.0, 0.1687], ["Ga", 0.1667, 0.1667, 0.1687], ["Ga", 0.3333, 0.5, 0.1687], ["Ga", 0.5, 0.8333, 0.1687], ["Ga", 0.5, 0.3333, 0.1687], ["Ga", 0.6667, 0.6667, 0.1687], ["Ga", 0.8333, 1.0, 0.1687], ["Ga", 0.6667, 0.1667, 0.1687], ["Ga", 0.8333, 0.5, 0.1687], ["Ga", 0.0, 0.8333, 0.1687], ["Ga", 1.0, 0.3333, 0.1687], ["N", 0.0, 0.5, 0.1826], ["N", 0.1667, 0.8333, 0.1826], ["N", 0.0, 0.0, 0.1826], ["N", 0.1667, 0.3333, 0.1826], ["N", 0.3333, 0.6667, 0.1826], ["N", 0.3333, 0.1667, 0.1826], ["N", 0.5, 0.5, 0.1826], ["N", 0.6667, 0.8333, 0.1826], ["N", 0.5, 0.0, 0.1826], ["N", 0.6667, 0.3333, 0.1826], ["N", 0.8333, 0.6667, 0.1826], ["N", 0.8333, 0.1667, 0.1826], ["Ga", 0.0, 0.5, 0.225], ["Ga", 0.1667, 0.8333, 0.225], ["Ga", 0.0, 0.0, 0.225], ["Ga", 0.1667, 0.3333, 0.225], ["Ga", 0.3333, 0.6667, 0.225], ["Ga", 0.3333, 0.1667, 0.225], ["Ga", 0.5, 0.5, 0.225], ["Ga", 0.6667, 0.8333, 0.225], ["Ga", 0.5, 0.0, 0.225], ["Ga", 0.6667, 0.3333, 0.225], ["Ga", 0.8333, 0.6667, 0.225], ["Ga", 0.8333, 0.1667, 0.225], ["N", 0.1667, 0.6667, 0.2388], ["N", 0.3333, 1.0, 0.2388], ["N", 0.1667, 0.1667, 0.2388], ["N", 0.3333, 0.5, 0.2388], ["N", 0.5, 0.8333, 0.2388], ["N", 0.5, 0.3333, 0.2388], ["N", 0.6667, 0.6667, 0.2388], ["N", 0.8333, 1.0, 0.2388], ["N", 0.6667, 0.1667, 0.2388], ["N", 0.8333, 0.5, 0.2388], ["N", 0.0, 0.8333, 0.2388], ["N", 1.0, 0.3333, 0.2388], ["H", 0.3333, 1.0, 0.2609], ["H", 0.1667, 0.1667, 0.2609], ["H", 0.3333, 0.5, 0.2609], ["H", 0.5, 0.8333, 0.2609], ["H", 0.6667, 0.6667, 0.2609], ["H", 0.6667, 0.1667, 0.2609], ["H", 0.8333, 0.5, 0.2609], ["H", 0.0, 0.8333, 0.2609], ["H", 1.0, 0.3333, 0.2609], ["N", 0.9862, 0.0078, 0.6486], ["O", 0.8335, 0.5306, 0.9117], ["O", 0.719, 0.7098, 0.9085], ["O", 0.6316, 0.1776, 0.7477], ["O", 0.194, 0.8694, 0.9564], ["O", 0.3448, 0.1752, 0.7303], ["Ti", 0.9766, 0.1843, 0.6759], ["O", 0.5488, 0.4377, 0.9057], ["O", 0.6936, 0.8751, 0.96], ["O", 0.2914, 0.1495, 0.9613], ["Ti", 0.8292, 0.8621, 0.9376], ["O", 0.6909, 0.3865, 0.958], ["Ti", 0.8412, 0.7873, 0.7777], ["O", 0.3559, 0.7361, 0.7775], ["O", 0.2271, 0.0888, 0.8397], ["Ti", 0.3116, 0.5417, 0.7636], ["Ti", 0.7668, 0.1328, 0.7262], ["O", 0.3252, 0.6737, 0.6453], ["Ti", 0.1359, 0.4716, 0.943], ["Ti", 0.1378, 0.6264, 0.8476], ["Ti", 0.9259, 0.7069, 0.8927], ["O", 0.1371, 0.1733, 0.69], ["O", 0.1604, 0.7126, 0.8108], ["O", 0.9931, 0.856, 0.6912], ["Zn", 0.2722, 0.3515, 0.824], ["N", 0.8438, 0.6631, 0.6501], ["O", 0.124, 0.3641, 0.6484], ["N", 0.5973, 0.5635, 0.8469], ["O", 0.879, 0.4829, 0.7515], ["Ti", 0.5644, 0.824, 0.7656], ["O", 0.8092, 0.0078, 0.9148], ["O", 0.8137, 0.1756, 0.9634], ["N", 0.929, 0.2847, 0.7027], ["O", 0.7238, 0.1958, 0.9156], ["O", 0.403, 0.9375, 0.7408], ["N", 0.6635, 0.7673, 0.7908], ["Ti", 0.9632, 0.25, 0.8375], ["O", 0.3836, 0.5242, 0.8002], ["Ti", 0.6844, 0.0447, 0.9411], ["Ti", 0.4984, 0.3953, 0.8696], ["N", 0.9944, 0.3792, 0.9111], ["O", 0.5554, 0.9641, 0.7906], ["N", 0.2863, 0.6433, 0.9547], ["Ti", 0.4556, 0.0977, 0.7243], ["O", 0.3087, 0.7464, 0.6959], ["Ti", 0.6642, 0.1568, 0.6602], ["O", 0.4402, 0.3266, 0.8159], ["N", 0.0178, 0.1727, 0.8679], ["O", 0.5899, 0.4534, 0.7125], ["Ti", 0.1624, 0.0092, 0.9411], ["Ti", 0.7379, 0.5298, 0.7406], ["O", 0.1489, 0.3387, 0.9611], ["Ti", 0.9839, 0.1498, 0.7792], ["Zn", 0.1367, 0.01, 0.8032], ["Ti", 0.9859, 0.4651, 0.7196], ["O", 0.8647, 0.7712, 0.8605], ["O", 0.4548, 0.8921, 0.9043], ["Ti", 0.8456, 0.3838, 0.9308], ["O", 0.658, 0.6821, 0.6884], ["Ti", 0.6789, 0.5355, 0.6739], ["O", 0.107, 0.2152, 0.7464], ["N", 0.1572, 0.8241, 0.6505], ["Ti", 0.8863, 0.1923, 0.8949], ["Ti", 0.1431, 0.0234, 0.6691], ["O", 0.8306, 0.0201, 0.6928], ["Ti", 0.6912, 0.7269, 0.8693], ["Ti", 0.4848, 0.5616, 0.7136], ["Ti", 0.5447, 0.5129, 0.8064], ["Zn", 0.7028, 0.917, 0.819], ["Ti", 0.0352, 0.6342, 0.7749], ["N", 0.0963, 0.2607, 0.8069], ["O", 0.9902, 0.8541, 0.9159], ["O", 0.315, 0.6795, 0.859], ["Zn", 0.3484, 0.8295, 0.9412], ["O", 0.0672, 0.5546, 0.6837], ["O", 0.5219, 0.51, 0.9606], ["N", 0.3232, 0.4683, 0.6928], ["N", 0.452, 0.6822, 0.7372], ["O", 0.3438, 0.0114, 0.6896], ["O", 0.8287, 0.1701, 0.6456], ["Ti", 0.3469, 0.8782, 0.8036], ["O", 0.6278, 0.8512, 0.8569], ["O", 0.6403, 0.5, 0.7746], ["O", 0.3125, 0.0133, 0.7935], ["O", 0.6229, 0.1263, 0.6976], ["O", 0.5162, 0.9939, 0.96], ["O", 0.6952, 0.9569, 0.7415], ["O", 0.9175, 0.6862, 0.7917], ["O", 0.8023, 0.714, 0.7401], ["O", 0.551, 0.4823, 0.6457], ["O", 0.9944, 0.9902, 0.9597], ["O", 0.8117, 0.2106, 0.8619], ["Ti", 0.3304, 0.8715, 0.6676], ["O", 0.6677, 0.3119, 0.6477], ["Ti", 0.2506, 0.2693, 0.7239], ["O", 0.6079, 0.2198, 0.8083], ["Ti", 0.6568, 0.5211, 0.9391], ["N", 0.4182, 0.9594, 0.8396], ["O", 0.2104, 0.0927, 0.9048], ["O", 0.5058, 0.2338, 0.8639], ["O", 0.0616, 0.6934, 0.8735], ["N", 0.1481, 0.5286, 0.7452], ["Ti", 0.4351, 0.145, 0.8308], ["Ti", 0.2257, 0.5349, 0.6721], ["Ti", 0.9848, 0.6973, 0.6769], ["O", 0.31, 0.3448, 0.8663], ["O", 0.5051, 0.9979, 0.6447], ["O", 0.2798, 0.1284, 0.6442], ["O", 0.3755, 0.4301, 0.7455], ["N", 0.9751, 0.9733, 0.7828], ["N", 0.1185, 0.7513, 0.7457], ["Ti", 0.2775, 0.7442, 0.7362], ["O", 0.9829, 0.4807, 0.961], ["O", 0.8203, 0.1137, 0.8088], ["Ti", 0.1766, 0.1559, 0.872], ["O", 0.7006, 0.8483, 0.6445], ["Ti", 0.686, 0.1528, 0.7857], ["Ti", 0.8171, 0.8647, 0.6725], ["Ti", 0.459, 0.8564, 0.8679], ["O", 0.8636, 0.2177, 0.7598], ["O", 0.0403, 0.4468, 0.8378], ["O", 0.8038, 0.6951, 0.9592], ["O", 0.8459, 0.5449, 0.7]]}, "structure_after_r2scan": {"lattice_angstrom": [[9.567, 5.524, 0.0], [-9.567, 5.524, 0.0], [0.0, 0.0, 46.176]], "sites_fractional": [["Ga", 0.9983, 0.4989, 0.6007], ["Ga", 0.1635, 0.8311, 0.6105], ["Ga", 0.9989, 0.0015, 0.6083], ["Ga", 0.1647, 0.3346, 0.6112], ["Ga", 0.3336, 0.6635, 0.608], ["Ga", 0.3286, 0.162, 0.6073], ["Ga", 0.5053, 0.4966, 0.6091], ["Ga", 0.6678, 0.8324, 0.6062], ["Ga", 0.4964, 0.9942, 0.6047], ["Ga", 0.6627, 0.3306, 0.6084], ["Ga", 0.8337, 0.6716, 0.6093], ["Ga", 0.8341, 0.1632, 0.6059], ["N", 0.1664, 0.6661, 0.5938], ["N", 0.3291, 0.994, 0.5935], ["N", 0.1647, 0.1711, 0.5942], ["N", 0.335, 0.4962, 0.5959], ["N", 0.4985, 0.8282, 0.5931], ["N", 0.4976, 0.3272, 0.5938], ["N", 0.6668, 0.6644, 0.5934], ["N", 0.8337, 0.9996, 0.5923], ["N", 0.6661, 0.165, 0.5937], ["N", 0.8301, 0.4995, 0.5946], ["N", 0.0015, 0.8342, 0.5942], ["N", 0.0001, 0.3325, 0.5934], ["Ga", 0.1686, 0.6692, 0.551], ["Ga", 0.3319, 0.9991, 0.5515], ["Ga", 0.1661, 0.1675, 0.5521], ["Ga", 0.3336, 0.4987, 0.5526], ["Ga", 0.5001, 0.8323, 0.551], ["Ga", 0.4992, 0.3324, 0.5517], ["Ga", 0.6666, 0.6661, 0.5516], ["Ga", 0.8339, 0.9995, 0.5509], ["Ga", 0.6666, 0.1668, 0.5513], ["Ga", 0.831, 0.5004, 0.5512], ["Ga", 0.0005, 0.8337, 0.5521], ["Ga", 0.0009, 0.3318, 0.5507], ["N", 0.0, 0.5, 0.5375], ["N", 0.1667, 0.8333, 0.5375], ["N", 0.0, 0.0, 0.5375], ["N", 0.1667, 0.3333, 0.5375], ["N", 0.3333, 0.6667, 0.5375], ["N", 0.3333, 0.1667, 0.5375], ["N", 0.5, 0.5, 0.5375], ["N", 0.6667, 0.8333, 0.5375], ["N", 0.5, 0.0, 0.5375], ["N", 0.6667, 0.3333, 0.5375], ["N", 0.8333, 0.6667, 0.5375], ["N", 0.8333, 0.1667, 0.5375], ["Ga", 0.0, 0.5, 0.4951], ["Ga", 0.1667, 0.8333, 0.4951], ["Ga", 0.0, 0.0, 0.4951], ["Ga", 0.1667, 0.3333, 0.4951], ["Ga", 0.3333, 0.6667, 0.4951], ["Ga", 0.3333, 0.1667, 0.4951], ["Ga", 0.5, 0.5, 0.4951], ["Ga", 0.6667, 0.8333, 0.4951], ["Ga", 0.5, 0.0, 0.4951], ["Ga", 0.6667, 0.3333, 0.4951], ["Ga", 0.8333, 0.6667, 0.4951], ["Ga", 0.8333, 0.1667, 0.4951], ["N", 0.1667, 0.6667, 0.4813], ["N", 0.3333, 1.0, 0.4813], ["N", 0.1667, 0.1667, 0.4813], ["N", 0.3333, 0.5, 0.4813], ["N", 0.5, 0.8333, 0.4813], ["N", 0.5, 0.3333, 0.4813], ["N", 0.6667, 0.6667, 0.4813], ["N", 0.8333, 1.0, 0.4813], ["N", 0.6667, 0.1667, 0.4813], ["N", 0.8333, 0.5, 0.4813], ["N", 0.0, 0.8333, 0.4813], ["N", 1.0, 0.3333, 0.4813], ["Ga", 0.1667, 0.6667, 0.4389], ["Ga", 0.3333, 1.0, 0.4389], ["Ga", 0.1667, 0.1667, 0.4389], ["Ga", 0.3333, 0.5, 0.4389], ["Ga", 0.5, 0.8333, 0.4389], ["Ga", 0.5, 0.3333, 0.4389], ["Ga", 0.6667, 0.6667, 0.4389], ["Ga", 0.8333, 1.0, 0.4389], ["Ga", 0.6667, 0.1667, 0.4389], ["Ga", 0.8333, 0.5, 0.4389], ["Ga", 0.0, 0.8333, 0.4389], ["Ga", 1.0, 0.3333, 0.4389], ["N", 0.0, 0.5, 0.425], ["N", 0.1667, 0.8333, 0.425], ["N", 0.0, 0.0, 0.425], ["N", 0.1667, 0.3333, 0.425], ["N", 0.3333, 0.6667, 0.425], ["N", 0.3333, 0.1667, 0.425], ["N", 0.5, 0.5, 0.425], ["N", 0.6667, 0.8333, 0.425], ["N", 0.5, 0.0, 0.425], ["N", 0.6667, 0.3333, 0.425], ["N", 0.8333, 0.6667, 0.425], ["N", 0.8333, 0.1667, 0.425], ["Ga", 0.0, 0.5, 0.3826], ["Ga", 0.1667, 0.8333, 0.3826], ["Ga", 0.0, 0.0, 0.3826], ["Ga", 0.1667, 0.3333, 0.3826], ["Ga", 0.3333, 0.6667, 0.3826], ["Ga", 0.3333, 0.1667, 0.3826], ["Ga", 0.5, 0.5, 0.3826], ["Ga", 0.6667, 0.8333, 0.3826], ["Ga", 0.5, 0.0, 0.3826], ["Ga", 0.6667, 0.3333, 0.3826], ["Ga", 0.8333, 0.6667, 0.3826], ["Ga", 0.8333, 0.1667, 0.3826], ["N", 0.1667, 0.6667, 0.3688], ["N", 0.3333, 1.0, 0.3688], ["N", 0.1667, 0.1667, 0.3688], ["N", 0.3333, 0.5, 0.3688], ["N", 0.5, 0.8333, 0.3688], ["N", 0.5, 0.3333, 0.3688], ["N", 0.6667, 0.6667, 0.3688], ["N", 0.8333, 1.0, 0.3688], ["N", 0.6667, 0.1667, 0.3688], ["N", 0.8333, 0.5, 0.3688], ["N", 0.0, 0.8333, 0.3688], ["N", 1.0, 0.3333, 0.3688], ["H", 0.3333, 1.0, 0.3467], ["H", 0.1667, 0.1667, 0.3467], ["H", 0.3333, 0.5, 0.3467], ["H", 0.5, 0.8333, 0.3467], ["H", 0.6667, 0.6667, 0.3467], ["H", 0.6667, 0.1667, 0.3467], ["H", 0.8333, 0.5, 0.3467], ["H", 0.0, 0.8333, 0.3467], ["H", 1.0, 0.3333, 0.3467], ["Ga", 0.9993, 0.5012, 0.0013], ["Ga", 0.1731, 0.8366, 0.9983], ["Ga", 0.0018, 0.0034, 0.0009], ["Ga", 0.1675, 0.3334, 0.0016], ["Ga", 0.3303, 0.6618, 0.9962], ["Ga", 0.3331, 0.1676, 0.0007], ["Ga", 0.5015, 0.5021, 0.0002], ["Ga", 0.6675, 0.8363, 0.0001], ["Ga", 0.5037, 0.0025, 0.0005], ["Ga", 0.669, 0.3389, 0.9985], ["Ga", 0.8337, 0.6728, 0.9999], ["Ga", 0.8348, 0.1714, 0.0014], ["N", 0.1676, 0.6689, 0.0131], ["N", 0.3369, 0.0017, 0.0139], ["N", 0.1665, 0.1675, 0.0149], ["N", 0.3355, 0.5016, 0.0137], ["N", 0.4977, 0.8306, 0.0129], ["N", 0.5013, 0.3341, 0.0134], ["N", 0.6672, 0.6709, 0.0143], ["N", 0.8351, 0.0034, 0.0141], ["N", 0.6671, 0.1725, 0.014], ["N", 0.834, 0.5055, 0.0136], ["N", 0.0048, 0.8359, 0.0131], ["N", 0.0008, 0.3354, 0.0151], ["Ga", 0.1676, 0.6676, 0.0555], ["Ga", 0.3337, 0.9999, 0.056], ["Ga", 0.1665, 0.1668, 0.0566], ["Ga", 0.3341, 0.5012, 0.0558], ["Ga", 0.499, 0.8319, 0.0554], ["Ga", 0.5005, 0.3334, 0.0558], ["Ga", 0.6667, 0.6674, 0.0562], ["Ga", 0.8336, 0.0003, 0.0563], ["Ga", 0.6662, 0.1678, 0.0561], ["Ga", 0.8332, 0.5007, 0.0559], ["Ga", 0.0011, 0.8332, 0.0557], ["Ga", 0.0001, 0.3335, 0.0567], ["N", 0.0, 0.5, 0.0701], ["N", 0.1667, 0.8333, 0.0701], ["N", 0.0, 0.0, 0.0701], ["N", 0.1667, 0.3333, 0.0701], ["N", 0.3333, 0.6667, 0.0701], ["N", 0.3333, 0.1667, 0.0701], ["N", 0.5, 0.5, 0.0701], ["N", 0.6667, 0.8333, 0.0701], ["N", 0.5, 0.0, 0.0701], ["N", 0.6667, 0.3333, 0.0701], ["N", 0.8333, 0.6667, 0.0701], ["N", 0.8333, 0.1667, 0.0701], ["Ga", 0.0, 0.5, 0.1125], ["Ga", 0.1667, 0.8333, 0.1125], ["Ga", 0.0, 0.0, 0.1125], ["Ga", 0.1667, 0.3333, 0.1125], ["Ga", 0.3333, 0.6667, 0.1125], ["Ga", 0.3333, 0.1667, 0.1125], ["Ga", 0.5, 0.5, 0.1125], ["Ga", 0.6667, 0.8333, 0.1125], ["Ga", 0.5, 0.0, 0.1125], ["Ga", 0.6667, 0.3333, 0.1125], ["Ga", 0.8333, 0.6667, 0.1125], ["Ga", 0.8333, 0.1667, 0.1125], ["N", 0.1667, 0.6667, 0.1264], ["N", 0.3333, 1.0, 0.1264], ["N", 0.1667, 0.1667, 0.1264], ["N", 0.3333, 0.5, 0.1264], ["N", 0.5, 0.8333, 0.1264], ["N", 0.5, 0.3333, 0.1264], ["N", 0.6667, 0.6667, 0.1264], ["N", 0.8333, 1.0, 0.1264], ["N", 0.6667, 0.1667, 0.1264], ["N", 0.8333, 0.5, 0.1264], ["N", 0.0, 0.8333, 0.1264], ["N", 1.0, 0.3333, 0.1264], ["Ga", 0.1667, 0.6667, 0.1687], ["Ga", 0.3333, 1.0, 0.1687], ["Ga", 0.1667, 0.1667, 0.1687], ["Ga", 0.3333, 0.5, 0.1687], ["Ga", 0.5, 0.8333, 0.1687], ["Ga", 0.5, 0.3333, 0.1687], ["Ga", 0.6667, 0.6667, 0.1687], ["Ga", 0.8333, 1.0, 0.1687], ["Ga", 0.6667, 0.1667, 0.1687], ["Ga", 0.8333, 0.5, 0.1687], ["Ga", 0.0, 0.8333, 0.1687], ["Ga", 1.0, 0.3333, 0.1687], ["N", 0.0, 0.5, 0.1826], ["N", 0.1667, 0.8333, 0.1826], ["N", 0.0, 0.0, 0.1826], ["N", 0.1667, 0.3333, 0.1826], ["N", 0.3333, 0.6667, 0.1826], ["N", 0.3333, 0.1667, 0.1826], ["N", 0.5, 0.5, 0.1826], ["N", 0.6667, 0.8333, 0.1826], ["N", 0.5, 0.0, 0.1826], ["N", 0.6667, 0.3333, 0.1826], ["N", 0.8333, 0.6667, 0.1826], ["N", 0.8333, 0.1667, 0.1826], ["Ga", 0.0, 0.5, 0.225], ["Ga", 0.1667, 0.8333, 0.225], ["Ga", 0.0, 0.0, 0.225], ["Ga", 0.1667, 0.3333, 0.225], ["Ga", 0.3333, 0.6667, 0.225], ["Ga", 0.3333, 0.1667, 0.225], ["Ga", 0.5, 0.5, 0.225], ["Ga", 0.6667, 0.8333, 0.225], ["Ga", 0.5, 0.0, 0.225], ["Ga", 0.6667, 0.3333, 0.225], ["Ga", 0.8333, 0.6667, 0.225], ["Ga", 0.8333, 0.1667, 0.225], ["N", 0.1667, 0.6667, 0.2388], ["N", 0.3333, 1.0, 0.2388], ["N", 0.1667, 0.1667, 0.2388], ["N", 0.3333, 0.5, 0.2388], ["N", 0.5, 0.8333, 0.2388], ["N", 0.5, 0.3333, 0.2388], ["N", 0.6667, 0.6667, 0.2388], ["N", 0.8333, 1.0, 0.2388], ["N", 0.6667, 0.1667, 0.2388], ["N", 0.8333, 0.5, 0.2388], ["N", 0.0, 0.8333, 0.2388], ["N", 1.0, 0.3333, 0.2388], ["H", 0.3333, 1.0, 0.2609], ["H", 0.1667, 0.1667, 0.2609], ["H", 0.3333, 0.5, 0.2609], ["H", 0.5, 0.8333, 0.2609], ["H", 0.6667, 0.6667, 0.2609], ["H", 0.6667, 0.1667, 0.2609], ["H", 0.8333, 0.5, 0.2609], ["H", 0.0, 0.8333, 0.2609], ["H", 1.0, 0.3333, 0.2609], ["N", 0.9926, 0.0054, 0.6489], ["O", 0.8486, 0.525, 0.9135], ["O", 0.7216, 0.7037, 0.91], ["O", 0.6592, 0.177, 0.7478], ["O", 0.2039, 0.8653, 0.9577], ["O", 0.3703, 0.1702, 0.7316], ["Ti", 0.9904, 0.1753, 0.6758], ["O", 0.5646, 0.428, 0.9063], ["O", 0.7002, 0.8729, 0.9601], ["O", 0.2933, 0.1435, 0.9622], ["Ti", 0.837, 0.8569, 0.9376], ["O", 0.6989, 0.3813, 0.9586], ["Ti", 0.8753, 0.7861, 0.7795], ["O", 0.3983, 0.7372, 0.7818], ["O", 0.2558, 0.0835, 0.8405], ["Ti", 0.3498, 0.5422, 0.7692], ["Ti", 0.7875, 0.1214, 0.7244], ["O", 0.3185, 0.6679, 0.6473], ["Ti", 0.145, 0.4675, 0.9432], ["Ti", 0.1801, 0.6256, 0.852], ["Ti", 0.957, 0.6959, 0.8951], ["O", 0.148, 0.1612, 0.6917], ["O", 0.1963, 0.7108, 0.8156], ["O", 0.9972, 0.8576, 0.6928], ["Zn", 0.3033, 0.3405, 0.8249], ["N", 0.843, 0.6783, 0.6502], ["O", 0.1283, 0.3534, 0.6507], ["N", 0.6297, 0.5569, 0.8482], ["O", 0.9188, 0.4976, 0.7508], ["Ti", 0.6025, 0.8259, 0.7684], ["O", 0.824, 0.0026, 0.9153], ["O", 0.8098, 0.1752, 0.962], ["N", 0.9497, 0.26, 0.7049], ["O", 0.7331, 0.1859, 0.9133], ["O", 0.4474, 0.9318, 0.742], ["N", 0.696, 0.7631, 0.7936], ["Ti", 0.9973, 0.2486, 0.8383], ["O", 0.4202, 0.5225, 0.8046], ["Ti", 0.6825, 0.032, 0.939], ["Ti", 0.5229, 0.3846, 0.8701], ["N", 0.0009, 0.3649, 0.9124], ["O", 0.5909, 0.9636, 0.7936], ["N", 0.2931, 0.6401, 0.9556], ["Ti", 0.4794, 0.0901, 0.7256], ["O", 0.3225, 0.7361, 0.6984], ["Ti", 0.6663, 0.1509, 0.6599], ["O", 0.4768, 0.3234, 0.8178], ["N", 0.0401, 0.1654, 0.8693], ["O", 0.6057, 0.4549, 0.7133], ["Ti", 0.1693, 0.0009, 0.9416], ["Ti", 0.7671, 0.5321, 0.7397], ["O", 0.1563, 0.3365, 0.9622], ["Ti", 0.0125, 0.1476, 0.7795], ["Zn", 0.1736, 0.0092, 0.803], ["Ti", 0.0182, 0.4195, 0.7344], ["O", 0.8939, 0.7577, 0.8639], ["O", 0.5093, 0.902, 0.9082], ["Ti", 0.8498, 0.3641, 0.9319], ["O", 0.6645, 0.6815, 0.6901], ["Ti", 0.6836, 0.5346, 0.6741], ["O", 0.1342, 0.2193, 0.7466], ["N", 0.1605, 0.8178, 0.6523], ["Ti", 0.8998, 0.1836, 0.8943], ["Ti", 0.1482, 0.0189, 0.669], ["O", 0.8289, 0.0065, 0.6933], ["Ti", 0.7196, 0.7203, 0.8703], ["Ti", 0.4996, 0.5571, 0.7157], ["Ti", 0.584, 0.5118, 0.8078], ["Zn", 0.7359, 0.9219, 0.8203], ["Ti", 0.0725, 0.6388, 0.7794], ["N", 0.1285, 0.258, 0.8069], ["O", 0.9982, 0.8409, 0.9186], ["O", 0.3549, 0.6803, 0.8657], ["Zn", 0.3644, 0.8256, 0.9414], ["O", 0.0893, 0.5186, 0.6983], ["O", 0.5304, 0.5031, 0.9611], ["N", 0.331, 0.4562, 0.6965], ["N", 0.482, 0.6817, 0.7406], ["O", 0.3643, 0.9974, 0.692], ["O", 0.8302, 0.1652, 0.6463], ["Ti", 0.3809, 0.8752, 0.8063], ["O", 0.6626, 0.8513, 0.8583], ["O", 0.6768, 0.4991, 0.7749], ["O", 0.3533, 0.0164, 0.7962], ["O", 0.6422, 0.1208, 0.6978], ["O", 0.5227, 0.992, 0.9607], ["O", 0.7488, 0.9735, 0.749], ["O", 0.9467, 0.6854, 0.7956], ["O", 0.8329, 0.7143, 0.7415], ["O", 0.5517, 0.4822, 0.6464], ["O", 0.0015, 0.985, 0.9603], ["O", 0.8378, 0.2062, 0.8599], ["Ti", 0.3372, 0.8552, 0.6691], ["O", 0.6715, 0.3102, 0.6485], ["Ti", 0.276, 0.2678, 0.7243], ["O", 0.6475, 0.2166, 0.8098], ["Ti", 0.6674, 0.5176, 0.9396], ["N", 0.4535, 0.9549, 0.8423], ["O", 0.2261, 0.0793, 0.9051], ["O", 0.5296, 0.2224, 0.8658], ["O", 0.1026, 0.6858, 0.8794], ["N", 0.1765, 0.5282, 0.758], ["Ti", 0.4735, 0.1449, 0.8311], ["Ti", 0.231, 0.5247, 0.6769], ["Ti", 0.9836, 0.7053, 0.6766], ["O", 0.3354, 0.3368, 0.8673], ["O", 0.5072, 0.9896, 0.6453], ["O", 0.2916, 0.1237, 0.6454], ["O", 0.3991, 0.426, 0.7481], ["N", 0.0079, 0.9725, 0.7844], ["N", 0.1731, 0.772, 0.7548], ["Ti", 0.3113, 0.7438, 0.74], ["O", 0.9913, 0.472, 0.9615], ["O", 0.8563, 0.1159, 0.8077], ["Ti", 0.2008, 0.1473, 0.8722], ["O", 0.695, 0.8462, 0.645], ["Ti", 0.7193, 0.1513, 0.7851], ["Ti", 0.8134, 0.8564, 0.6717], ["Ti", 0.4993, 0.8582, 0.8708], ["O", 0.9038, 0.2415, 0.759], ["O", 0.0882, 0.4454, 0.8433], ["O", 0.8093, 0.6904, 0.9603], ["O", 0.8504, 0.5522, 0.697]]}, "definitions": "The barrier for holes is the channel's valence edge less the insulator's, and that for electrons is the insulator's conduction edge less the channel's. By our own rule, the glass's valence edge passes over one filled level for every 20 anions, which in oxides usually puts it 0.2 to 0.7 eV under the highest, and with nitrogen can put it further. Its conduction edge passes over up to as many empty levels that are spread over fewer than ten atoms.", "run_times": ["r²SCAN and HSE06 on the channel's crystal (4 atoms): 11 s on 16 vCPUs (Intel Xeon).", "melt, quench and vibrations of the glass with PET-MAD, 6 runs (109 atoms): 2,944 to 3,206 s each on 4 vCPUs (AMD EPYC).", "r²SCAN relaxation of the glass in the DFT code, 6 runs (109 atoms): 180 to 364 s each on 16 vCPUs (AMD EPYC).", "levels of the glass in the DFT code, once with HSE06 and twice with dielectric-dependent PBE0, 6 runs (109 atoms): 330 to 1,039 s each on 16 vCPUs (AMD EPYC, Intel Xeon).", "melt and quench of the insulator on the channel with PET-MAD, 10 runs (291 atoms): 1,472 to 1,752 s each on 16 vCPUs (AMD EPYC).", "r²SCAN relaxation of the stack in the DFT code, 10 runs (381 atoms): 394 to 645 s each on 16 vCPUs (AMD EPYC, Intel Xeon)."]}